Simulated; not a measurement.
{"formula": "HgIn2Se4", "space_group": "I-4", "property": "relaxed structure and ground state", "method": {"name": "r²SCAN+D3", "program": "dft", "in_general": "The crystal is relaxed with density functional theory in a plane-wave PAW code, using r²SCAN+D3, with spin. That is r²SCAN, a meta-GGA functional, with the D3(BJ) correction for dispersion forces. DFT starts from a learned potential's guess (PET-MAD or PET-OMat) where that lies near the starting structure, and from the starting structure too where the guess goes far. A few collinear magnetic orders are tried wherever a moment survives, and the relaxation keeps the starting symmetry unless such an order lowers it. All this is at 0 K, for perfectly ordered crystals, without zero-point energy, spin–orbit coupling or a Hubbard U. D3 adds an attraction between pairs of atoms, whose strength goes by their elements and their numbers of neighbours. It is used with Becke–Johnson damping and without its three-body term. D4 has one, but its pair terms differ too, since they depend on charges and have other fitted numbers. In the binding between layers, chains or molecules, that difference outweighed the triples in about half of 38 crystals that we compared. For some elements the pairs' strength can change abruptly with the number of neighbours, which put steps of up to 75 meV per atom in the energies of their measured crystals as we scaled the cells. Such steps turned up with Cr, Mn, Fe, Co, Ni, Ge, Mo, Tc, Ru, Pd, In, Sn, W, Re, Tl and Pb, though seldom with some of them."}, "notes": ["The dispersion term of r²SCAN+D3 can change abruptly with an atom's number of neighbours. As we scaled measured crystals' cells, this put steps of up to 5 meV per atom in the energies of some with In. We didn't check this crystal or its elements' references for such a step. One could make its cell and energy wrong."], "structure": {"cell": {"a": 5.886, "c": 11.581}, "sites": [["Hg", "2a", 0, 0, 0], ["In", "2b", 0, 0, 0.5], ["In", "2c", 0, 0.5, 0.25], ["Se", "8g", 0.2225, 0.2661, 0.6387]], "relaxed_in": "r²SCAN+D3", "starting_structure": "a measured one from the Crystallography Open Database", "before_relaxation": {"space_group": "I-4", "cell": {"a": 5.764, "c": 11.8}, "sites": [["Hg", "2a", 0, 0, 0], ["In", "2b", 0, 0, 0.5], ["In", "2c", 0, 0.5, 0.25], ["Se", "8g", 0.23, 0.27, 0.637]]}}, "values": {"volume_Å3_per_atom": 28.66, "density_g_per_cm3": 6.17, "formation_energy_eV_per_atom": -0.587, "band_gap_eV": 1.05, "least_direct_gap_eV": 1.05, "magnetic_order": "none"}, "measured": ["Measured at an unlisted temperature: a = 5.764 Å and c = 11.800 Å (Hahn et al., Zeitschrift für anorganische und allgemeine Chemie 279, 241, 1955; COD 1537377). The relaxed volume is 2.3% larger. In the measured cell, the relaxed fractional coordinates put every atom within 0.06 Å of its measured place."], "notes_on_the_results": {"notes": ["Relaxed HgIn₂Se₄: space group I-4, 7 atoms in the primitive cell, 28.66 Å³ per atom, 6.17 g/cm³", "Neighbours: Hg has 4 Se at 2.67 Å [HgSe₄ tetrahedron]. In1 has 4 Se at 2.60 Å [InSe₄ tetrahedron, angles 104 to 112°]. In2 has 4 Se at 2.60 Å [InSe₄ tetrahedron, angles 104 to 121°]. Se has 2 In at 2.60 Å and 1 Hg at 2.67 Å.", "Formation energy: −0.587 eV per atom, from solid Hg (space group R-3m), fcc In (space group Fm-3m, not its usual form) and trigonal Se (space group P3_121).", "Magnetism: no moments survive from a start with parallel spins.", "Band gap (r²SCAN+D3): 1.05 eV, direct, at Γ."]}, "run_times": {"this_calculation": ["r²SCAN+D3 single point, 2 runs (7 atoms): 13 s (200 k-points) and 19 s (4×4×4 k-mesh, spin-polarised) on 4 vCPUs (Intel Xeon).", "r²SCAN+D3 relaxation (7 atoms, 4×4×4 k-mesh, 5 steps): 15 s on 4 vCPUs (Intel Xeon).", "r²SCAN+D3 single point with band energies, 2 runs (7 atoms, 4×4×4 k-mesh): 7 s (bands at 3 k-points) and 19 s (bands at 62 k-points) on 4 vCPUs (Intel Xeon).", "s-dftd3, D3 dispersion energies at several volumes (7 atoms): 1 s on 4 vCPUs (AMD EPYC).", "Together these used 4.9 vCPU-minutes."]}}